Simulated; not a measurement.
{"formula": "P2Te2O9", "space_group": "Cc", "property": "point defect", "of": {"defect": "interstitial Te"}, "method": {"name": "r²SCAN supercell at one k-point, searched from several starting structures in PBEsol, corrected for its size, and set against HSE06's band edges", "program": "VASP 6.6.1, with our DFT code for the band edges and the permittivity, and pydefect 0.10.1 for the correction", "known_error": "This sort of defect wasn't checked systematically, but donors' levels deeper than 0.1 eV were 0.4 eV from measured ones on average, and anion vacancies' 0.6 eV; formation energies were 0.5 eV off for Schottky and Frenkel pairs, nearly all in halides, and a like calculation of neutral oxygen vacancies was 0.8 eV off."}, "notes": ["Charges from +4 to −4 were calculated, in a supercell of 78 atoms whose images lie 10.6 Å apart. There, at one mean-value k-point, away from Γ, VASP relaxed 26 defect structures with PBEsol, and then, with r²SCAN, the best at each charge that the defect held. A relaxation stops, often at its first step in the second functional, once it is predicted to gain under 4 meV more in the first or 8 meV in the second, and that gain is counted. One that runs out of steps may have up to 50 meV left. The size correction (after Kumagai and Oba) uses a static permittivity of 12.9 to 19.0 by axis.", "The band edges are HSE06's, by our DFT code, 5.1 eV apart. Aligned by the mean electrostatic potential, HSE06's valence-band top lies 0.60 eV below r²SCAN's, and its conduction-band bottom 0.32 eV above r²SCAN's, whose gap is 4.15 eV with the supercell's settings. These values leave out spin–orbit coupling, which narrows the ground state's gap by 0.14 eV. Unless it is said below, a deep level stays put while those edges move, so its depth changes by that edge's shift.", "Each charge's spin was chosen at a k-point that splits degenerate levels, and in PBEsol unless another came close there, so a higher one may be the true one. Only its likeliest places were calculated, so a lower one may have been missed. Only the nearest neighbours are listed, so longer bonds may be left out.", "The remaining notes are on the crystal's structure and ground state.", "The gap in r²SCAN is typically 20 to 30% too narrow, by our tests.", "With spin–orbit coupling a gap in r²SCAN is usually too narrow, so it needn't be nearer the real one than the gap without."], "caution": "Some of these results are doubtful; see the notes after them.", "structure": {"cell": {"a": 5.373, "b": 13.675, "c": 9.606, "beta": 103.4}, "sites": [["P", "4a", 0, 0.0971, 0], ["P", "4a", 0.0588, 0.1832, 0.5913], ["Te", "4a", 0.0252, 0.4697, 0.0574], ["Te", "4a", 0.256, 0.2104, 0.2947], ["O", "4a", 0.0051, 0.2039, 0.9519], ["O", "4a", 0.0103, 0.1909, 0.4268], ["O", "4a", 0.0411, 0.2831, 0.6618], ["O", "4a", 0.0736, 0.0934, 0.1651], ["O", "4a", 0.1932, 0.0352, 0.9415], ["O", "4a", 0.2297, 0.4455, 0.4416], ["O", "4a", 0.3296, 0.1407, 0.6469], ["O", "4a", 0.3566, 0.3842, 0.1314], ["O", "4a", 0.4754, 0.1082, 0.3872]], "relaxed_in": "r²SCAN", "starting_structure": "a measured one from the Crystallography Open Database"}, "values": {"stable_charges": null, "transition_levels": null, "formation_energy_with_fermi_level_at_valence_band_top_eV": null, "formation_energy_with_fermi_level_in_mid_gap_eV": null}, "ground_state": {"method": "r²SCAN", "program": "our DFT code", "energy_above_hull_meV_per_atom": 0, "magnetic_order": "none"}, "notes_on_the_results": {"notes": ["The defect's levels aren't settled, since at a charge of −3 and −4 the whole cell rearranged. Started from the same rearrangement, the perfect supercell gains nothing that matters in PBEsol, so the rearrangement is the defect's own, and reaches too far for this cell.", "The study goes on without counting those runs of the defect, so none of the numbers below is settled. That leaves no calculated state at a charge of −3 and −4, though one there may be stable. It may lie far lower, so any formation energy below may be far too high, and any charge beyond those that were calculated is a guess. As the Fermi level rises through the gap, the defect's charge goes from +4 to +2, then +1, then 0, then −2. (+4/+2) lies 2.01 eV above the valence-band top and 3.06 eV below the conduction-band bottom. It takes more than one electron at once, but there the charge +3 lies 0.09 eV higher, so near that a negative U isn't shown. (+2/+1) lies 2.03 eV above the valence-band top and 3.04 eV below the conduction-band bottom. (+1/0) lies 2.57 eV above the valence-band top and 2.50 eV below the conduction-band bottom. (0/−2) lies 3.97 eV above the valence-band top and 1.10 eV below the conduction-band bottom. It takes more than one electron at once (negative U), and there the charge −1 lies 0.11 eV higher.", "At a charge of +4, it has 5 O at 1.96 to 2.33 Å. At a charge of +2, it has 4 O at 2.11 to 2.46 Å, and one O atom has moved 0.8 Å away from it. At a charge of +1, with one unpaired electron and 53% of the atoms' spin on one Te, it has 2 O at 1.99 to 2.14 Å, and 2 O atoms have moved 0.6 to 0.9 Å away from it. At a charge of 0, it has 2 O at 2.03 to 2.47 Å, and 2 O atoms have moved 1.0 to 1.3 Å away from it. At a charge of −2, it has 3 Te at 2.71 to 3.18 Å and 8 O at 2.72 to 3.30 Å, and 3 O atoms have moved 0.7 to 0.9 Å off their sites.", "Formation energy, not settled: 3.59 eV with the Fermi level in mid-gap (−5.00 eV at the valence-band top and 1.43 eV at the conduction-band bottom), under the conditions of growth that favour the defect most, with a chemical potential, counted from the element at 0 K, of 0.00 eV for Te, in equilibrium with elemental Te. Under the conditions that favour it least, it costs 1.54 eV more. Where the energy is below zero, the defect would form until it had moved the Fermi level.", "At a charge of 0 the defect can capture a hole from the valence-band top, which frees 2.57 eV. Its luminescence isn't settled, since its levels aren't, so these numbers are only for information. The atoms then move, by 12.0 amu^½ Å in mass-weighted distance, and give 1.06 eV to phonons, so the emission peaks at 1.51 eV. Of that relaxation, 0.38 eV is the correction for the cell's size, mostly for the ions' polarisation beyond it. The motion and its forces are only those within the cell. By the forces that set off that motion, the phonons' mean energy is 50 meV, and so the Huang–Rhys factor is 21. That makes the band 0.54 eV wide at half its height in the cold, and 0.63 eV at 300 K. The two states' parabolas cross 0.54 eV up, which is the classical barrier to capture without light. Any error in HSE06's gap passes into these energies.", "At a charge of +4, −3 and −4 at least one starting structure didn't settle, or rearranged the whole cell, and is left out. The search stops at a charge of +4, though the defect has more electrons to lose. So a level may be missing, and the formation energy too high where the Fermi level is low.", "These further numbers aren't settled. States at a charge of −3 and −4 aren't counted, since the whole cell rearranged. If they are counted, then by r²SCAN's own states, at +4, +3, +2, +1, 0, −1, −2, −3 and −4, (−2/−3) lies 0.98 eV below the conduction-band bottom, and (−3/−4) lies 0.32 eV below the conduction-band bottom."]}, "run_times": {"this_property": ["Our DFT code, r²SCAN single point (26 atoms, 30 k-points): 17 s on 4 vCPUs (AMD EPYC).", "Our DFT code, HSE06 single point with band energies (26 atoms, 20 k-points, bands at 2 k-points): 90 s on 16 vCPUs (AMD EPYC).", "Our DFT code, r²SCAN single point with band energies (26 atoms, 75 k-points, bands at 4 k-points): 15 s on 16 vCPUs (AMD EPYC).", "Our DFT code, r²SCAN DFPT Γ-point phonons, permittivity and Born charges with their ground state (26 atoms, 30 k-points, further k-points of its own for the field's response): 74 s on 16 vCPUs (AMD EPYC).", "pydefect, finite-size charge corrections, 32 runs: 2 to 3 s each on 4 vCPUs, summing to 70 s.", "Its runs, timed or not, include those on the perfect crystal, and any on an element, but not those behind its hull of competing phases."]}}